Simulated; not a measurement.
{"formula": "RbNiAsCl6", "space_group": "P312", "property": "band gap", "method": {"name": "HSE06, without phonons or spin–orbit coupling", "program": "dft", "known_error": "In our tests on 44 magnetic insulators of 3d metals, HSE06 missed the measured gap, mostly an edge of absorption, by 0.7 eV on average, and was usually too wide."}, "notes": ["The least direct gap is taken within one spin.", "HSE06's band edges were sought on its k-mesh, at points where the ground state's bands lie at or near their edges, and where its own levels pointed to a narrower gap. So a place that symmetry doesn't fix is usually taken from those bands, and is only rough.", "Excitations within a partly filled d shell can absorb light far below this gap.", "Coordinates of k are in the reciprocal axes of the conventional cell.", "The remaining notes are on the crystal's structure and ground state.", "r²SCAN+U+rVV10 can choose the wrong magnetic order, or give one to a crystal that really has none."], "caution": "The crystal's structure or ground state is in some doubt; see the notes after the results.", "structure": {"cell": {"a": 6.331, "c": 7.313}, "sites": [["Rb", "1a", 0, 0, 0], ["Ni", "1d", "1/3", "2/3", 0.5], ["As", "1f", "2/3", "1/3", 0.5], ["Cl", "6l", 0.0107, 0.3706, 0.6918]], "relaxed_in": "r²SCAN+U+rVV10 (U = 2.4 eV on Ni)", "starting_structure": "a calculated one from the Alexandria database"}, "values": {"band_gap_eV": 3.79, "gap_type": "indirect, but nearly direct", "valence_top_at": "near k = (0.14, 0.1, 0.5)", "conduction_bottom_at": "near k = (0.5, −0.25, 0.33)", "least_direct_gap_eV": 3.81, "least_direct_gap_at": "near k = (0.33, −0.14, 0.44)", "sizes_of_the_largest_moments_within_atomic_spheres_μB": {"Ni": 1.7}}, "ground_state": {"method": "r²SCAN+U+rVV10", "program": "dft", "energy_above_hull_meV_per_atom": 75, "band_gap_eV": 2.91, "magnetic_order": "ferromagnetic", "kind_of_order_is_decided_in_this_method": false}, "notes_on_the_results": {"notes": ["At their nearest, the two edges' k-points lie 0.30 Å⁻¹ apart.", "Both edges belong to the minority spin.", "The remaining notes are on the crystal's structure and ground state.", "The magnetic order is undecided, since the lowest states are too close to rank with confidence."]}, "run_times": {"this_property": ["HSE06 single point with band energies (9 atoms, 48 k-points, bands at 5 k-points, spin-polarised): 54 s on 16 vCPUs (Intel Xeon)."]}}